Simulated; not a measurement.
{"material": "amorphous Al₀.₇Si₀.₃O₁.₆₅ on InAlAs₂", "family": "amorphous insulators on silicon, germanium and other cubic channels", "design": {"channel": "InAlAs2", "host": "Al", "guest": "Si", "share": 0.3, "nitrogen": 0}, "what": "one periodic stack of amorphous Al₀.₇Si₀.₃O₁.₆₅ and InAlAs₂(001), with two interfaces", "formula": "Al68In24As40O116Si19", "method": "A stack is periodic, with two abrupt interfaces on InAlAs₂(001), and has no native oxide, interlayer, hydrogen or fixed charge. Both of the channel's faces end in Al and In. The insulator has just enough extra anions to take the electrons of the faces' cut bonds. The channel is an unstrained, ordered cell of eight atoms, and not a random alloy. The insulator was melted and quenched between the faces by the learned potential PET-MAD, with every mass set to 25 u, under restraints that keep the channel whole, its back bonds free of anions, the anions apart and the film unpolarised. Then r²SCAN relaxed it for up to about eight steps at one k-point, with the channel's inner planes held, and lined up the two sides by the potentials at their atoms. The insulator's edges are medians over 6 cells of the glass alone, which PET-MAD quenched and r²SCAN relaxed. They are from PBE0 with 1/ε∞ of exact exchange, in one snapshot of PET-MAD's zero-point and 300 K vibrations. The channel's edges are HSE06's at r²SCAN's lattice, with the valence edge raised as spin–orbit coupling raises r²SCAN's. The code is our DFT code, but for the channel's lattice and spin–orbit shift and the glass's ε∞, which are VASP's.", "check_against_measurements": {"summary": "This method failed its check, against internal photoemission from one group on 12 channels and photoemission from seven groups on silicon. Between channels, a change in the insulator's conduction edge over the channel's valence edge was 0.68 eV off (root mean square), where 0.5 was allowed and predicting no change gives 0.70. A change of insulator was 0.69 eV off for electrons, against 0.64, and 0.87 for holes, against 0.92. Without silica, both were about twice as far off as predicting no change. Against internal photoemission, the conduction edges of insulators other than silica lay 0.5 eV too low on silicon, on average, and 0.5 eV too high on germanium. Barriers for holes were 0.7 eV too high on average, and Al₂O₃'s and HfO₂'s on silicon 0.9 to 2.3 eV too high. Nine of the alloy channels weren't compared, SiGe among them. The channel's gap, which the barrier for electrons subtracts, is unchecked, as are the density, the permittivity and the bonds.", "properties": {}}, "caveats": ["The potential feels no long-range field, and it sets where the ions near the interface end up, and so the interface's dipole. Melting eight pairs again in r²SCAN moved their mean barriers by up to 0.7 eV, and the standard errors leave that out.", "A stack has a gap if r²SCAN gives it over 0.3 eV at its one k-point. The others are averaged in, and the mean is unsound if they are the majority.", "By our own rule, a cell is partly crystallised if its cations' strongest Bragg peak is over half a perfect crystal's. Glassy ones have 0.15 to 0.4 of it, and some lie between.", "The hybrid's gaps of these glasses can miss those of real films by about 2 eV either way. Silica's is 9.9 eV against a measured 8.9 (Afanas'ev and Stesmans, 2000)."], "against_photoemission": "This very pair wasn't compared. In the check's Al₂O₃ on InAlAs₂, the insulator's conduction edge over the channel's valence edge is 0.50 eV below one group's measured value, and the barrier for holes is 1.56 eV above what follows from that group's gap of the insulator. This design may miss by another amount.", "this_stack": {"electron_barrier_ev": 2.868, "hole_barrier_ev": 3.637, "r2scan_gap_at_one_k_point_ev": 1.598}, "mean_of_all_stacks": {"electron_barrier_ev": 2.9, "hole_barrier_ev": 3.607, "percent_with_a_gap": 100.0}, "partly_crystallised": false, "strongest_bragg_peak_of_the_cations": 0.148, "mean_atom_of_the_channel_faces": {"bonds_to_insulator_anions": 2.188, "bonds_to_insulator_cations": 0.438, "bonds_along_the_face": 0.0, "share_with_under_four_bonds": 0.062}, "largest_force_left_ev_angstrom": 0.125, "quench_ps": 13.8, "structure_from_learned_potential": {"lattice_angstrom": [[11.771, 0.0, 0.0], [0.0, 11.771, 0.0], [0.0, 0.0, 33.282]], "sites_fractional": [["Al", 0.0052, 0.997, 0.44], ["In", 0.2259, 0.2067, 0.4399], ["Al", 0.991, 0.5183, 0.4495], ["In", 0.2827, 0.8001, 0.4283], ["Al", 0.5371, 0.9768, 0.4649], ["In", 0.7158, 0.2185, 0.4329], ["Al", 0.4435, 0.4524, 0.43], ["In", 0.7876, 0.7763, 0.4368], ["As", 0.1044, 0.3738, 0.4055], ["As", 0.3951, 0.1155, 0.4004], ["As", 0.1116, 0.88, 0.3903], ["As", 0.3855, 0.6256, 0.397], ["As", 0.6047, 0.373, 0.3948], ["As", 0.8825, 0.1232, 0.3968], ["As", 0.6189, 0.8789, 0.4025], ["As", 0.8911, 0.6238, 0.3953], ["Al", 0.9992, 0.255, 0.3556], ["In", 0.2572, 0.0109, 0.3525], ["Al", 0.0017, 0.7473, 0.3514], ["In", 0.2378, 0.4916, 0.3557], ["Al", 0.4879, 0.241, 0.3527], ["In", 0.747, 0.9975, 0.3531], ["Al", 0.5077, 0.7525, 0.3546], ["In", 0.7499, 0.5024, 0.3534], ["As", 0.1142, 0.125, 0.3095], ["As", 0.3858, 0.375, 0.3095], ["As", 0.1142, 0.625, 0.3095], ["As", 0.3858, 0.875, 0.3095], ["As", 0.6142, 0.125, 0.3095], ["As", 0.8858, 0.375, 0.3095], ["As", 0.6142, 0.625, 0.3095], ["As", 0.8858, 0.875, 0.3095], ["Al", 0.0, 0.0, 0.2653], ["In", 0.25, 0.25, 0.2653], ["Al", 0.0, 0.5, 0.2653], ["In", 0.25, 0.75, 0.2653], ["Al", 0.5, 0.0, 0.2653], ["In", 0.75, 0.25, 0.2653], ["Al", 0.5, 0.5, 0.2653], ["In", 0.75, 0.75, 0.2653], ["As", 0.1142, 0.375, 0.221], ["As", 0.3858, 0.125, 0.221], ["As", 0.1142, 0.875, 0.221], ["As", 0.3858, 0.625, 0.221], ["As", 0.6142, 0.375, 0.221], ["As", 0.8858, 0.125, 0.221], ["As", 0.6142, 0.875, 0.221], ["As", 0.8858, 0.625, 0.221], ["Al", 0.0, 0.25, 0.1768], ["In", 0.25, 0.0, 0.1768], ["Al", 0.0, 0.75, 0.1768], ["In", 0.25, 0.5, 0.1768], ["Al", 0.5, 0.25, 0.1768], ["In", 0.75, 0.0, 0.1768], ["Al", 0.5, 0.75, 0.1768], ["In", 0.75, 0.5, 0.1768], ["As", 0.1142, 0.125, 0.1326], ["As", 0.3858, 0.375, 0.1326], ["As", 0.1142, 0.625, 0.1326], ["As", 0.3858, 0.875, 0.1326], ["As", 0.6142, 0.125, 0.1326], ["As", 0.8858, 0.375, 0.1326], ["As", 0.6142, 0.625, 0.1326], ["As", 0.8858, 0.875, 0.1326], ["Al", 0.9971, 0.0061, 0.0923], ["In", 0.2395, 0.2667, 0.088], ["Al", 0.9991, 0.5027, 0.0895], ["In", 0.2578, 0.7447, 0.0906], ["Al", 0.5034, 0.0035, 0.09], ["In", 0.7523, 0.2483, 0.0856], ["Al", 0.5053, 0.5012, 0.0851], ["In", 0.7533, 0.7426, 0.0877], ["As", 0.0986, 0.3833, 0.0435], ["As", 0.3957, 0.1409, 0.0473], ["As", 0.0954, 0.8587, 0.0583], ["As", 0.4053, 0.6444, 0.0416], ["As", 0.6201, 0.3718, 0.0348], ["As", 0.9168, 0.1432, 0.0428], ["As", 0.6232, 0.8845, 0.0471], ["As", 0.895, 0.6245, 0.0413], ["Al", 0.02, 0.229, 0.9758], ["In", 0.2349, 0.0052, 0.0328], ["Al", 0.0037, 0.7449, 0.9888], ["In", 0.2393, 0.5286, 0.0119], ["Al", 0.4547, 0.2868, 0.9955], ["In", 0.7992, 0.9843, 0.0127], ["Al", 0.4799, 0.8138, 0.999], ["In", 0.8035, 0.4596, 0.9977], ["Al", 0.8932, 0.8434, 0.512], ["O", 0.7669, 0.6238, 0.8053], ["O", 0.1512, 0.8655, 0.8475], ["O", 0.3124, 0.2627, 0.7316], ["Al", 0.9481, 0.922, 0.7801], ["O", 0.6198, 0.3279, 0.5932], ["O", 0.8834, 0.4504, 0.4765], ["O", 0.8013, 0.7245, 0.4974], ["O", 0.0345, 0.8681, 0.9141], ["O", 0.6548, 0.6789, 0.7132], ["O", 0.2716, 0.0325, 0.8139], ["O", 0.3967, 0.9443, 0.6371], ["Al", 0.7766, 0.63, 0.6785], ["O", 0.9096, 0.3851, 0.6906], ["Si", 0.751, 0.1074, 0.786], ["O", 0.1771, 0.6597, 0.6685], ["O", 0.704, 0.4865, 0.5263], ["O", 0.6467, 0.7102, 0.5602], ["Al", 0.971, 0.6794, 0.718], ["O", 0.8743, 0.3621, 0.551], ["O", 0.2233, 0.7945, 0.4875], ["Al", 0.3738, 0.3913, 0.743], ["Al", 0.7127, 0.5694, 0.8519], ["Al", 0.0683, 0.115, 0.579], ["O", 0.4704, 0.0992, 0.7898], ["O", 0.7306, 0.9939, 0.9553], ["O", 0.0511, 0.7144, 0.6043], ["Si", 0.9185, 0.1565, 0.6465], ["Al", 0.7194, 0.6088, 0.7557], ["Si", 0.2373, 0.0781, 0.5349], ["Al", 0.3594, 0.7267, 0.7757], ["O", 0.4656, 0.1162, 0.7098], ["O", 0.7666, 0.2394, 0.8058], ["Al", 0.9336, 0.1282, 0.8915], ["Al", 0.6417, 0.7873, 0.6168], ["O", 0.4454, 0.741, 0.8191], ["Al", 0.9019, 0.3946, 0.9163], ["Si", 0.3237, 0.1477, 0.7062], ["O", 0.129, 0.4173, 0.683], ["Al", 0.5016, 0.8942, 0.8993], ["O", 0.8568, 0.0971, 0.6847], ["Al", 0.2635, 0.3436, 0.9546], ["O", 0.0239, 0.785, 0.5226], ["O", 0.8439, 0.6147, 0.7299], ["O", 0.467, 0.9499, 0.8451], ["Al", 0.6786, 0.0549, 0.9093], ["O", 0.9713, 0.1084, 0.9443], ["Al", 0.1712, 0.546, 0.7003], ["Al", 0.5369, 0.7822, 0.7111], ["O", 0.2522, 0.6303, 0.7956], ["O", 0.1431, 0.6754, 0.8912], ["O", 0.0891, 0.6103, 0.7387], ["O", 0.9872, 0.4214, 0.619], ["O", 0.8102, 0.0494, 0.88], ["Al", 0.7193, 0.1421, 0.6908], ["O", 0.5114, 0.3105, 0.524], ["O", 0.4638, 0.6577, 0.7482], ["O", 0.8194, 0.2596, 0.6347], ["O", 0.6621, 0.8998, 0.8911], ["Al", 0.0202, 0.9669, 0.9524], ["O", 0.5335, 0.2897, 0.7572], ["Al", 0.8461, 0.6376, 0.9267], ["O", 0.7273, 0.4175, 0.8467], ["Si", 0.4587, 0.664, 0.8609], ["Al", 0.608, 0.1859, 0.6026], ["O", 0.9271, 0.3427, 0.9655], ["Al", 0.6912, 0.8508, 0.9422], ["Si", 0.1436, 0.811, 0.8912], ["O", 0.701, 0.2954, 0.6962], ["O", 0.1553, 0.746, 0.9801], ["O", 0.9304, 0.6559, 0.6678], ["O", 0.0804, 0.9883, 0.7859], ["O", 0.4971, 0.4527, 0.7095], ["O", 0.2124, 0.5473, 0.6029], ["O", 0.4103, 0.8939, 0.4629], ["O", 0.7352, 0.2843, 0.4951], ["O", 0.9388, 0.8834, 0.9861], ["O", 0.4235, 0.7162, 0.6794], ["O", 0.9042, 0.9075, 0.4631], ["O", 0.8285, 0.6516, 0.8742], ["O", 0.8064, 0.9296, 0.5426], ["Al", 0.3598, 0.3238, 0.512], ["Si", 0.6776, 0.9704, 0.5485], ["O", 0.3963, 0.1633, 0.8626], ["O", 0.2014, 0.4838, 0.9477], ["Al", 0.5448, 0.9892, 0.6359], ["O", 0.1739, 0.4592, 0.8365], ["O", 0.5921, 0.1232, 0.4691], ["O", 0.9347, 0.4258, 0.8081], ["O", 0.1028, 0.0497, 0.533], ["O", 0.0729, 0.4635, 0.5464], ["Si", 0.7925, 0.3675, 0.6659], ["O", 0.7626, 0.7201, 0.6344], ["O", 0.2358, 0.8149, 0.7658], ["Si", 0.2898, 0.5138, 0.8209], ["O", 0.6341, 0.2044, 0.8929], ["O", 0.2557, 0.8536, 0.918], ["Al", 0.3848, 0.7939, 0.6355], ["Al", 0.7983, 0.3955, 0.7978], ["O", 0.0518, 0.0979, 0.8645], ["Al", 0.2186, 0.9638, 0.7657], ["O", 0.6609, 0.1156, 0.5546], ["Al", 0.0335, 0.499, 0.8357], ["O", 0.3276, 0.9772, 0.5329], ["Si", 0.2312, 0.8541, 0.9655], ["O", 0.4178, 0.263, 0.9429], ["O", 0.202, 0.6302, 0.5324], ["Al", 0.7592, 0.6348, 0.5377], ["O", 0.0179, 0.6486, 0.8182], ["O", 0.5968, 0.9367, 0.5115], ["O", 0.6808, 0.0434, 0.8196], ["O", 0.6415, 0.1054, 0.6485], ["O", 0.7975, 0.4946, 0.9332], ["Si", 0.1216, 0.707, 0.5042], ["O", 0.5003, 0.5416, 0.5613], ["O", 0.5469, 0.8384, 0.9539], ["O", 0.9833, 0.6358, 0.9501], ["Al", 0.7356, 0.2706, 0.861], ["Al", 0.6155, 0.2035, 0.5132], ["O", 0.7712, 0.7366, 0.9528], ["O", 0.8848, 0.8607, 0.8254], ["O", 0.0585, 0.2572, 0.5723], ["O", 0.499, 0.7325, 0.6073], ["Si", 0.9981, 0.3761, 0.5725], ["O", 0.8597, 0.0397, 0.7716], ["O", 0.364, 0.5643, 0.8587], ["O", 0.0745, 0.625, 0.4684], ["O", 0.4963, 0.8679, 0.7539], ["O", 0.2596, 0.0417, 0.7262], ["Si", 0.5237, 0.155, 0.7509], ["Al", 0.8816, 0.7087, 0.827], ["O", 0.343, 0.3819, 0.9981], ["O", 0.8671, 0.2693, 0.8885], ["Al", 0.3516, 0.8488, 0.5102], ["O", 0.7041, 0.4547, 0.7606], ["O", 0.6705, 0.8232, 0.8169], ["O", 0.3658, 0.4338, 0.7931], ["O", 0.2851, 0.1901, 0.5082], ["O", 0.3433, 0.8718, 0.9934], ["O", 0.0324, 0.2267, 0.6588], ["O", 0.5895, 0.864, 0.6653], ["Si", 0.2006, 0.5105, 0.5562], ["Al", 0.5796, 0.4206, 0.556], ["Al", 0.1298, 0.0087, 0.836], ["O", 0.2665, 0.7671, 0.6082], ["Al", 0.7486, 0.9242, 0.8439], ["O", 0.1103, 0.0865, 0.4528], ["Si", 0.1722, 0.6738, 0.6201], ["O", 0.1604, 0.9746, 0.9731], ["Al", 0.4254, 0.5848, 0.7055], ["Al", 0.0987, 0.5671, 0.9217], ["O", 0.6308, 0.9268, 0.5932], ["Si", 0.8069, 0.3966, 0.5114], ["O", 0.1576, 0.2461, 0.9598], ["Al", 0.6137, 0.382, 0.7274], ["O", 0.2315, 0.1074, 0.5848], ["Si", 0.4, 0.0653, 0.8295], ["O", 0.5208, 0.0399, 0.9183], ["O", 0.3031, 0.5115, 0.7188], ["Si", 0.5102, 0.6771, 0.5615], ["O", 0.4317, 0.7418, 0.5307], ["O", 0.99, 0.7955, 0.7543], ["O", 0.3658, 0.3738, 0.4622], ["O", 0.9559, 0.0747, 0.6105], ["Si", 0.0232, 0.3642, 0.6624], ["O", 0.8639, 0.6147, 0.5714], ["O", 0.4788, 0.112, 0.6039], ["O", 0.4453, 0.7591, 0.8943], ["O", 0.297, 0.1585, 0.6599], ["Al", 0.3397, 0.0796, 0.6196], ["Al", 0.9136, 0.6763, 0.6145], ["O", 0.0058, 0.478, 0.8912], ["Al", 0.1209, 0.7044, 0.7798], ["O", 0.7341, 0.49, 0.6621], ["Al", 0.4811, 0.1785, 0.9045], ["Al", 0.5357, 0.8591, 0.8046], ["O", 0.2939, 0.4188, 0.5429], ["O", 0.6653, 0.1176, 0.7441], ["O", 0.5802, 0.6039, 0.865]]}, "structure_after_r2scan": {"lattice_angstrom": [[11.771, 0.0, 0.0], [0.0, 11.771, 0.0], [0.0, 0.0, 33.282]], "sites_fractional": [["Al", 0.0067, 0.9933, 0.441], ["In", 0.228, 0.2067, 0.4401], ["Al", 0.9888, 0.5115, 0.4486], ["In", 0.2809, 0.7942, 0.4275], ["Al", 0.5371, 0.9689, 0.4641], ["In", 0.712, 0.2124, 0.4321], ["Al", 0.4397, 0.4479, 0.4324], ["In", 0.7895, 0.7716, 0.4371], ["As", 0.1048, 0.3704, 0.4053], ["As", 0.3943, 0.1144, 0.4001], ["As", 0.1103, 0.8759, 0.3907], ["As", 0.3876, 0.6216, 0.3977], ["As", 0.6014, 0.3708, 0.3961], ["As", 0.8837, 0.1218, 0.398], ["As", 0.6209, 0.8736, 0.4025], ["As", 0.8911, 0.6198, 0.3951], ["Al", 0.9989, 0.2533, 0.3554], ["In", 0.2549, 0.0087, 0.353], ["Al", 0.9996, 0.7452, 0.3513], ["In", 0.238, 0.4914, 0.3561], ["Al", 0.4867, 0.2403, 0.3528], ["In", 0.7476, 0.997, 0.3537], ["Al", 0.5071, 0.7503, 0.3545], ["In", 0.7472, 0.5, 0.3538], ["As", 0.1142, 0.125, 0.3095], ["As", 0.3858, 0.375, 0.3095], ["As", 0.1142, 0.625, 0.3095], ["As", 0.3858, 0.875, 0.3095], ["As", 0.6142, 0.125, 0.3095], ["As", 0.8858, 0.375, 0.3095], ["As", 0.6142, 0.625, 0.3095], ["As", 0.8858, 0.875, 0.3095], ["Al", 0.0, 0.0, 0.2653], ["In", 0.25, 0.25, 0.2653], ["Al", 0.0, 0.5, 0.2653], ["In", 0.25, 0.75, 0.2653], ["Al", 0.5, 0.0, 0.2653], ["In", 0.75, 0.25, 0.2653], ["Al", 0.5, 0.5, 0.2653], ["In", 0.75, 0.75, 0.2653], ["As", 0.1142, 0.375, 0.221], ["As", 0.3858, 0.125, 0.221], ["As", 0.1142, 0.875, 0.221], ["As", 0.3858, 0.625, 0.221], ["As", 0.6142, 0.375, 0.221], ["As", 0.8858, 0.125, 0.221], ["As", 0.6142, 0.875, 0.221], ["As", 0.8858, 0.625, 0.221], ["Al", 0.0, 0.25, 0.1768], ["In", 0.25, 0.0, 0.1768], ["Al", 0.0, 0.75, 0.1768], ["In", 0.25, 0.5, 0.1768], ["Al", 0.5, 0.25, 0.1768], ["In", 0.75, 0.0, 0.1768], ["Al", 0.5, 0.75, 0.1768], ["In", 0.75, 0.5, 0.1768], ["As", 0.1142, 0.125, 0.1326], ["As", 0.3858, 0.375, 0.1326], ["As", 0.1142, 0.625, 0.1326], ["As", 0.3858, 0.875, 0.1326], ["As", 0.6142, 0.125, 0.1326], ["As", 0.8858, 0.375, 0.1326], ["As", 0.6142, 0.625, 0.1326], ["As", 0.8858, 0.875, 0.1326], ["Al", 0.0034, 0.0, 0.0916], ["In", 0.2425, 0.2615, 0.0875], ["Al", 0.0028, 0.4989, 0.0895], ["In", 0.2584, 0.7433, 0.0902], ["Al", 0.5045, 0.9997, 0.0894], ["In", 0.7533, 0.2456, 0.0854], ["Al", 0.5063, 0.4973, 0.0849], ["In", 0.7541, 0.7401, 0.0876], ["As", 0.095, 0.3727, 0.0436], ["As", 0.3932, 0.1323, 0.0454], ["As", 0.0989, 0.8556, 0.0556], ["As", 0.3995, 0.6338, 0.0405], ["As", 0.616, 0.3623, 0.0336], ["As", 0.9152, 0.1328, 0.0417], ["As", 0.6177, 0.875, 0.0456], ["As", 0.8927, 0.615, 0.0411], ["Al", 0.0103, 0.2048, 0.9747], ["In", 0.2322, 0.0017, 0.0253], ["Al", 0.9943, 0.7245, 0.9867], ["In", 0.2344, 0.5151, 0.01], ["Al", 0.4504, 0.2746, 0.9939], ["In", 0.7964, 0.9711, 0.0115], ["Al", 0.4726, 0.7973, 0.9979], ["In", 0.803, 0.4447, 0.9975], ["Al", 0.8944, 0.836, 0.5124], ["O", 0.7548, 0.5991, 0.8039], ["O", 0.1376, 0.8397, 0.8449], ["O", 0.3041, 0.2514, 0.729], ["Al", 0.9401, 0.9033, 0.7787], ["O", 0.6183, 0.3179, 0.5929], ["O", 0.88, 0.4431, 0.4753], ["O", 0.8021, 0.7176, 0.4976], ["O", 0.022, 0.8433, 0.9115], ["O", 0.6389, 0.6553, 0.7104], ["O", 0.2643, 0.0078, 0.8133], ["O", 0.3934, 0.9331, 0.6355], ["Al", 0.7673, 0.6142, 0.6772], ["O", 0.9016, 0.3716, 0.69], ["Si", 0.7407, 0.0848, 0.7842], ["O", 0.1655, 0.6564, 0.6691], ["O", 0.7015, 0.4795, 0.5258], ["O", 0.645, 0.7009, 0.5601], ["Al", 0.9632, 0.6637, 0.7161], ["O", 0.8701, 0.3521, 0.5498], ["O", 0.2243, 0.7837, 0.487], ["Al", 0.3629, 0.3805, 0.7405], ["Al", 0.7, 0.5468, 0.8505], ["Al", 0.0655, 0.1032, 0.5783], ["O", 0.4597, 0.0829, 0.7886], ["O", 0.7255, 0.9753, 0.9539], ["O", 0.0407, 0.7194, 0.606], ["Si", 0.9151, 0.1432, 0.6459], ["Al", 0.7065, 0.5906, 0.7541], ["Si", 0.2338, 0.0696, 0.5338], ["Al", 0.3428, 0.7044, 0.776], ["O", 0.455, 0.1, 0.7086], ["O", 0.7548, 0.2167, 0.8042], ["Al", 0.9238, 0.1065, 0.8892], ["Al", 0.6379, 0.7775, 0.6161], ["O", 0.4327, 0.7256, 0.8177], ["Al", 0.891, 0.3715, 0.9148], ["Si", 0.314, 0.1336, 0.7052], ["O", 0.1224, 0.4086, 0.681], ["Al", 0.4969, 0.872, 0.8987], ["O", 0.852, 0.0828, 0.6836], ["Al", 0.2533, 0.3212, 0.9551], ["O", 0.0249, 0.7757, 0.5222], ["O", 0.8305, 0.6136, 0.7291], ["O", 0.4623, 0.9298, 0.8436], ["Al", 0.6706, 0.0338, 0.908], ["O", 0.9623, 0.0868, 0.9418], ["Al", 0.1639, 0.5368, 0.6987], ["Al", 0.5335, 0.772, 0.7097], ["O", 0.2358, 0.6113, 0.7949], ["O", 0.1288, 0.6492, 0.8884], ["O", 0.0777, 0.5913, 0.7377], ["O", 0.9795, 0.4081, 0.6182], ["O", 0.8008, 0.0276, 0.8773], ["Al", 0.7144, 0.1263, 0.6901], ["O", 0.5083, 0.3022, 0.5244], ["O", 0.4526, 0.6479, 0.7482], ["O", 0.8155, 0.2453, 0.6336], ["O", 0.6559, 0.8783, 0.8906], ["Al", 0.0111, 0.9448, 0.9492], ["O", 0.5275, 0.2707, 0.7558], ["Al", 0.8367, 0.6149, 0.9252], ["O", 0.7152, 0.395, 0.8447], ["Si", 0.4468, 0.645, 0.8589], ["Al", 0.6045, 0.1757, 0.602], ["O", 0.9212, 0.3209, 0.9635], ["Al", 0.6864, 0.8313, 0.9421], ["Si", 0.1305, 0.7845, 0.8886], ["O", 0.6941, 0.2794, 0.6946], ["O", 0.1469, 0.7246, 0.9783], ["O", 0.9233, 0.6295, 0.6664], ["O", 0.0719, 0.9702, 0.7848], ["O", 0.4894, 0.4393, 0.7095], ["O", 0.1957, 0.5439, 0.6034], ["O", 0.4102, 0.8865, 0.4618], ["O", 0.73, 0.2778, 0.4945], ["O", 0.9314, 0.8644, 0.9841], ["O", 0.4188, 0.7058, 0.6785], ["O", 0.9057, 0.9019, 0.4637], ["O", 0.8156, 0.6291, 0.8728], ["O", 0.8054, 0.9216, 0.5426], ["Al", 0.3559, 0.3176, 0.5141], ["Si", 0.6758, 0.9613, 0.5478], ["O", 0.3866, 0.1403, 0.8621], ["O", 0.1888, 0.458, 0.9455], ["Al", 0.5407, 0.9782, 0.6348], ["O", 0.1608, 0.4359, 0.8342], ["O", 0.5896, 0.1155, 0.4685], ["O", 0.9235, 0.402, 0.8062], ["O", 0.0989, 0.0417, 0.5313], ["O", 0.0677, 0.4524, 0.546], ["Si", 0.7856, 0.3526, 0.6647], ["O", 0.7583, 0.7103, 0.6346], ["O", 0.2265, 0.7968, 0.764], ["Si", 0.2756, 0.4943, 0.8196], ["O", 0.6251, 0.1818, 0.8913], ["O", 0.2438, 0.8247, 0.9149], ["Al", 0.3799, 0.7828, 0.6347], ["Al", 0.7868, 0.3745, 0.796], ["O", 0.0437, 0.0752, 0.8631], ["Al", 0.2095, 0.946, 0.7644], ["O", 0.6577, 0.1061, 0.554], ["Al", 0.0204, 0.4769, 0.8338], ["O", 0.3247, 0.9696, 0.5311], ["Si", 0.2226, 0.8319, 0.9625], ["O", 0.4099, 0.2421, 0.9422], ["O", 0.2003, 0.6184, 0.5316], ["Al", 0.7584, 0.627, 0.5374], ["O", 0.0029, 0.6266, 0.8162], ["O", 0.5965, 0.9274, 0.5105], ["O", 0.6704, 0.0167, 0.8167], ["O", 0.6371, 0.0928, 0.6474], ["O", 0.7884, 0.4723, 0.9322], ["Si", 0.1219, 0.6975, 0.5034], ["O", 0.4981, 0.5323, 0.5605], ["O", 0.5417, 0.8176, 0.9529], ["O", 0.9739, 0.6127, 0.9487], ["Al", 0.7251, 0.2483, 0.8592], ["Al", 0.6123, 0.1952, 0.5127], ["O", 0.7645, 0.7148, 0.9516], ["O", 0.8752, 0.8391, 0.8232], ["O", 0.0528, 0.2451, 0.5715], ["O", 0.4945, 0.7228, 0.6063], ["Si", 0.9926, 0.3643, 0.5718], ["O", 0.85, 0.0187, 0.7693], ["O", 0.3496, 0.5473, 0.8569], ["O", 0.0744, 0.6172, 0.4672], ["O", 0.5091, 0.8602, 0.752], ["O", 0.2496, 0.0289, 0.726], ["Si", 0.515, 0.1366, 0.7496], ["Al", 0.8669, 0.687, 0.8256], ["O", 0.3377, 0.3684, 0.996], ["O", 0.8566, 0.2469, 0.8865], ["Al", 0.352, 0.8408, 0.509], ["O", 0.6979, 0.4359, 0.7578], ["O", 0.6623, 0.7955, 0.8183], ["O", 0.3537, 0.419, 0.7908], ["O", 0.2826, 0.1838, 0.509], ["O", 0.3362, 0.8554, 0.9891], ["O", 0.0269, 0.2155, 0.659], ["O", 0.5863, 0.8526, 0.6639], ["Si", 0.1933, 0.5021, 0.5571], ["Al", 0.5791, 0.4121, 0.556], ["Al", 0.1219, 0.9853, 0.8349], ["O", 0.2599, 0.7587, 0.6081], ["Al", 0.7402, 0.9017, 0.8429], ["O", 0.1157, 0.0813, 0.4514], ["Si", 0.1609, 0.6718, 0.6207], ["O", 0.153, 0.9538, 0.9677], ["Al", 0.4229, 0.5746, 0.7049], ["Al", 0.0869, 0.5416, 0.9198], ["O", 0.6273, 0.9163, 0.5921], ["Si", 0.8035, 0.3893, 0.5103], ["O", 0.1525, 0.2187, 0.9633], ["Al", 0.6046, 0.3633, 0.7258], ["O", 0.2267, 0.095, 0.5839], ["Si", 0.3928, 0.0436, 0.8286], ["O", 0.5129, 0.0179, 0.9171], ["O", 0.2971, 0.503, 0.7163], ["Si", 0.5084, 0.6679, 0.5608], ["O", 0.4319, 0.7332, 0.5294], ["O", 0.9855, 0.7792, 0.7523], ["O", 0.3595, 0.3689, 0.464], ["O", 0.9555, 0.0611, 0.6103], ["Si", 0.0158, 0.3529, 0.6619], ["O", 0.8618, 0.6047, 0.5713], ["O", 0.474, 0.1033, 0.6031], ["O", 0.439, 0.7379, 0.8932], ["O", 0.2867, 0.1426, 0.6589], ["Al", 0.3357, 0.0683, 0.6186], ["Al", 0.9067, 0.6668, 0.6148], ["O", 0.9929, 0.4551, 0.8889], ["Al", 0.1059, 0.6869, 0.7787], ["O", 0.7265, 0.4745, 0.6603], ["Al", 0.4718, 0.1566, 0.9038], ["Al", 0.5318, 0.8393, 0.8031], ["O", 0.2888, 0.4097, 0.546], ["O", 0.6563, 0.0981, 0.7422], ["O", 0.5654, 0.579, 0.8614]]}, "definitions": "The barrier for holes is the channel's valence edge less the insulator's, and that for electrons is the insulator's conduction edge less the channel's. By our own rule, the glass's valence edge passes over one filled level for every 20 anions, which in oxides usually puts it 0.2 to 0.7 eV under the highest, and with nitrogen can put it further. Its conduction edge passes over up to as many empty levels that are spread over fewer than ten atoms.", "run_times": ["r²SCAN and HSE06 on the channel's crystal in our DFT code (8 atoms): 322 s on 16 vCPUs (Intel Xeon).", "melt, quench and vibrations of the glass with PET-MAD, 6 runs (122 atoms): 1,939 to 2,261 s each on 4 vCPUs (AMD EPYC, Intel Xeon).", "r²SCAN relaxation of the glass in our DFT code, 6 runs (122 atoms): 97 to 336 s each on 16 vCPUs (AMD EPYC, Intel Xeon).", "levels of the glass in our DFT code, once with HSE06 and twice with dielectric-dependent PBE0, 6 runs (122 atoms): 254 to 381 s each on 16 vCPUs (Intel Xeon).", "melt and quench of the insulator on the channel with PET-MAD, 10 runs (267 atoms): 872 to 1,167 s each on 16 vCPUs (AMD EPYC, Intel Xeon).", "r²SCAN relaxation of the stack in our DFT code, 10 runs (267 atoms): 198 to 991 s each on 16 vCPUs (AMD EPYC, Intel Xeon)."]}